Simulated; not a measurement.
{"formula": "Pb4HgBr8", "space_group": "C2/m", "property": "electric field gradients and quadrupole couplings", "method": {"name": "r²SCAN+rVV10", "program": "dft", "known_error": "These runs use's own PAW data, which differ from the ground state's."}, "notes": ["The gradients are for atoms at rest. Vzz is the tensor's principal value of largest size. A coupling is the size of eQVzz/h, for the isotope's tabulated quadrupole moment Q (Stone, IAEA, INDC(NDS)-0833, 2021). A site's number counts its element's sites in the structure's order.", "Spin–orbit coupling is left out, which can move the gradients at and beside Pb and Hg. In our tests it moved some heavy elements' by next to nothing, and Bi's in Bi₂Se₃ by over half.", "The remaining notes are on the crystal's structure and ground state.", "Without spin–orbit coupling, the gap in r²SCAN+rVV10 of a halide of Tl or Pb is typically about 10% too narrow.", "With spin–orbit coupling a gap in r²SCAN+rVV10 is usually too narrow, so it needn't be nearer the real one than the gap without."], "caution": "Some of these results are doubtful; see the notes after them.", "values": {"sites": {"Pb1": {"Vzz_1e21_V_per_m2": 6.45, "asymmetry": 0.32}, "Pb2": {"Vzz_1e21_V_per_m2": -4.03, "asymmetry": 0.97}, "Hg": {"Vzz_1e21_V_per_m2": -2.55, "asymmetry": 0.58, "Vzz_axis": "along c", "isotope": "201Hg", "quadrupole_coupling_size_MHz": 23.9, "highest_NQR_line_MHz": 12.6}, "Br1": {"Vzz_1e21_V_per_m2": 8.02, "asymmetry": 0.87, "isotope": "79Br", "quadrupole_coupling_size_MHz": 59.8, "highest_NQR_line_MHz": 33.5}, "Br2": {"Vzz_1e21_V_per_m2": 3.97, "asymmetry": 0.89, "isotope": "79Br", "quadrupole_coupling_size_MHz": 29.7, "highest_NQR_line_MHz": 16.7}, "Br3": {"Vzz_1e21_V_per_m2": -7.19, "asymmetry": 0.57, "isotope": "79Br", "quadrupole_coupling_size_MHz": 53.7, "highest_NQR_line_MHz": 28.3}, "Br4": {"Vzz_1e21_V_per_m2": -6.92, "asymmetry": 0.93, "isotope": "79Br", "quadrupole_coupling_size_MHz": 51.6, "highest_NQR_line_MHz": 29.3}}}, "structure": {"cell": {"a": 23.296, "b": 4.452, "c": 14.242, "beta": 139.94}, "sites": [["Pb", "4i", 0.1454, 0, 0.4584], ["Pb", "4i", 0.3746, 0, 0.2058], ["Hg", "2a", 0, 0, 0], ["Br", "4i", 0.0482, 0, 0.8185], ["Br", "4i", 0.2503, 0, 0.8848], ["Br", "4i", 0.3521, 0, 0.6803], ["Br", "4i", 0.4065, 0, 0.4679]], "relaxed_in": "r²SCAN+rVV10", "starting_structure": "a calculated one from the Alexandria database"}, "ground_state": {"method": "r²SCAN+rVV10", "program": "dft", "energy_above_hull_meV_per_atom": 73, "magnetic_order": "none"}, "notes_on_the_results": {"notes": ["We haven't compared a gradient at Pb1, Pb2 and Hg with measurement, so the known error doesn't cover it.", "Where the asymmetry is near 1, Vzz's sign and axis say little.", "The remaining notes are on the crystal's structure and ground state.", "The crystal's relaxation moved far from the starting structure."]}, "run_times": {"this_property": ["r²SCAN+rVV10 single point with electric field gradients (13 atoms, 80 k-points): 20 s on 4 vCPUs (Intel Xeon)."]}}